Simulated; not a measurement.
{"formula": "Pd5Cu4Ga", "space_group": "P4/mmm", "property": "relaxed structure and formation energy", "method": {"name": "r²SCAN", "program": "dft", "known_error": "On alloys and other crystals with few anions or none in our tests, it missed measured formation enthalpies by 0.05 eV per atom and volumes by 1.5% on average. Its competing phases and elements may have used any of our builds. Put on one zero, their energies agreed within 0.13 meV per atom in nine of ten, but about one magnetic run in fifty ended in another state."}, "notes": ["A learned potential took the relaxation's first steps, and DFT finished it. No distortion of lower symmetry was looked for, except any that an order of spins or orbitals brings, so the crystal may be unstable against one.", "The hull is built from a list of measured and predicted phases of these elements, in the same method. Most of those were relaxed by a learned potential and then loosely by DFT, which in a few left the potential's cell as it was.", "In our tests the cohesive energies of 22 transition metals missed by 0.4 eV per atom on average, and a compound carries its elements' errors in proportion.", "The states at the Fermi level are averaged over about 0.1 eV.", "A label such as Pd1 counts that element's sites, in the structure's order.", "The formation energy is relative to fcc Pd (ferromagnetic in r²SCAN, unlike the real metal; the moments lower that metal by about 10 meV per Pd atom), fcc Cu and α-Ga.", "Our list of phases has no other structure of this formula, so none was compared."], "values": {"formation_energy_eV_per_atom": -0.268, "energy_above_hull_meV_per_atom": 43, "cohesive_energy_eV_per_atom": 4.16, "band_gap_eV": 0.0, "states_at_fermi_level_per_eV_per_atom": 0.25, "unenhanced_sommerfeld_coefficient_mJ_per_K2_per_mol_of_atoms": 0.58, "density_g_per_cm3": 10.6, "volume_Å3_per_atom": 13.41, "magnetic_order": "none", "dimensions_of_bonding": 3, "is_polar": false, "nearest_neighbours_Å": {"Pd–Cu": 2.56, "Pd–Ga": 2.59}, "neighbours": {"Pd1": "8 Cu at 2.58 Å and 6 Pd (2 at 2.92 and 4 at 3.02 Å)", "Pd2": "8 Cu (4 at 2.56 and 4 at 2.59 Å) and 6 Pd (1 at 2.92, 1 at 2.96 and 4 at 3.02 Å)", "Pd3": "4 Ga at 2.59 Å, 4 Cu at 2.64 Å and 6 Pd (1 at 2.92, 1 at 2.96 and 4 at 3.02 Å)", "Cu1": "8 Pd (4 at 2.58 and 4 at 2.59 Å) and 6 Cu (1 at 2.88, 1 at 2.90 and 4 at 3.02 Å)", "Cu2": "8 Pd (4 at 2.56 and 4 at 2.64 Å), 5 Cu (1 at 2.88 and 4 at 3.02 Å) and 1 Ga at 3.01 Å", "Ga": "8 Pd at 2.59 Å, 2 Cu at 3.01 Å and 4 Ga at 3.02 Å"}, "lowest_mixture_of_other_formulas": [{"formula": "Pd6Cu5Ga", "space_group": "Cmmm", "share_of_atoms": 0.6, "formation_energy_eV_per_atom": -0.286, "structure_is_from": "OQMD"}, {"formula": "Pd4Cu3Ga", "space_group": "I4/mmm", "share_of_atoms": 0.4, "formation_energy_eV_per_atom": -0.349, "structure_is_from": "Alexandria"}], "energy_above_that_mixture_meV_per_atom": 43}, "structure": {"cell": {"a": 3.022, "c": 14.682}, "sites": [["Pd", "1a", 0, 0, 0], ["Pd", "2g", 0, 0, 0.1988], ["Pd", "2g", 0, 0, 0.4005], ["Cu", "2h", 0.5, 0.5, 0.0988], ["Cu", "2h", 0.5, 0.5, 0.2952], ["Ga", "1d", 0.5, 0.5, 0.5]], "relaxed_in": "r²SCAN", "before_relaxation": {"source": "a calculated one from the Alexandria database", "space_group": "P4/mmm", "cell": {"a": 3.066, "c": 14.818}, "sites": [["Pd", "1a", 0, 0, 0], ["Pd", "2g", 0, 0, 0.1989], ["Pd", "2g", 0, 0, 0.4007], ["Cu", "2h", 0.5, 0.5, 0.099], ["Cu", "2h", 0.5, 0.5, 0.2952], ["Ga", "1d", 0.5, 0.5, 0.5]]}}, "notes_on_the_results": {"notes": ["No lower state came from starting with parallel spins."]}, "run_times": {"relaxation_and_ground_state": ["The learned potential PET-MAD, first guess at the structure, which DFT may not use (10 atoms): 9 s on 4 vCPUs (AMD EPYC).", "r²SCAN single point, 5 runs (10 atoms): from 10 s (64 k-points, spin-polarised) to 20 s (676 k-points) on 4 vCPUs, summing to 74 s.", "r²SCAN relaxation (10 atoms, 288 k-points, 5 steps): 20 s on 4 vCPUs (AMD EPYC).", "r²SCAN single point with band energies (10 atoms, 324 k-points, bands at 169 k-points): 13 s on 16 vCPUs (AMD EPYC).", "Together these used 10 vCPU-minutes."]}}